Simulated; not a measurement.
{"formula": "AgCuIn2S4", "space_group": "I-4", "property": "Bader charges", "method": {"name": "r²SCAN, with Bader's analysis of the density", "program": "our DFT code", "known_error": "In our tests on over 100 crystals, our DFT code's and VASP's mean charges of an element differed by 0.01 e in the median, and by about 0.3 e at most, in perchlorates, where our DFT code's match a calculation with all the electrons."}, "notes": ["A Bader charge is not an oxidation state: in a salt it's usually smaller, and in an alloy it also counts how the atoms share the space.", "Our own script averages the atoms' charges, and gives any maximum of the density on a bond between two like atoms of a non-metal or metalloid to those atoms.", "The remaining notes are on the crystal's structure and ground state.", "r²SCAN puts Cu's and Ag's filled d levels too high, so such a compound's gap is typically 0.6 to 1.1 eV too narrow, and can close."], "structure": {"cell": {"a": 5.67, "c": 11.361}, "sites": [["Ag", "2a", 0, 0, 0], ["Cu", "2c", 0, 0.5, 0.25], ["In", "2b", 0, 0, 0.5], ["In", "2d", 0, 0.5, 0.75], ["S", "8g", 0.2318, 0.2588, 0.3668]], "relaxed_in": "r²SCAN", "starting_structure": "a calculated one from the Materials Project"}, "values": {"mean_charges_e": {"Ag": 0.4, "Cu": 0.55, "In": 1.32, "S": -0.9}, "mean_basin_volumes_Å3": {"Ag": 22.2, "Cu": 14.4, "In": 19.1, "S": 27.0}}, "ground_state": {"method": "r²SCAN", "program": "our DFT code", "energy_above_hull_meV_per_atom": 6, "magnetic_order": "none"}, "run_times": {"this_property": ["Our DFT code, r²SCAN single point with Bader charges (8 atoms, 200 k-points): 9 s on 4 vCPUs (AMD EPYC)."]}}